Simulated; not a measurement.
{"formula": "Cu2HgGeTe2Se2", "space_group": "C2", "property": "point defect", "of": {"defect": "Fe on Cu's site"}, "method": {"name": "HSE06 supercell at one k-point, with the atoms held where r²SCAN+rVV10 left them after a search in PBEsol, and corrected for its size", "program": "VASP 6.6.1, with our DFT code for the band gap and the permittivities, and pydefect 0.10.1 for the correction", "known_error": "Twelve levels of V to Ni in five semiconductors, none an oxide or halide, lay 0.2 eV too near the valence band on average and up to 0.75; those tests had no host whose gap r²SCAN closes."}, "notes": ["Where Fe has a partly filled d or f shell, its levels are less sure, since its structures and spins come from semilocal functionals, and a hybrid too can misplace such a shell.", "Only the nearest neighbours are listed, so longer bonds may be left out.", "The remaining notes are on the crystal's structure and ground state.", "r²SCAN+rVV10 puts Cu's and Ag's filled d levels too high, so such a compound's gap is typically 0.6 to 1.1 eV too narrow, and can close."], "caution": "Some of these results are doubtful; see the notes after them.", "values": {"host_band_gap_eV": 0.42, "stable_charges": [1, 0], "further_charges_may_be_stable": true, "transition_levels": [{"charges": "+1/0", "above_valence_band_eV": null, "below_conduction_band_eV": null}]}, "structure": {"cell": {"a": 12.838, "b": 5.965, "c": 5.95, "beta": 116.75}, "sites": [["Cu", "4c", 0.2498, 0, 0.2773], ["Hg", "2a", 0, 0.5035, 0], ["Ge", "2b", 0, 0.0315, 0.5], ["Te", "4c", 0.1416, 0.7773, 0.8699], ["Se", "4c", 0.134, 0.2424, 0.3976]], "relaxed_in": "r²SCAN+rVV10", "starting_structure": "a calculated one from the Open Quantum Materials Database"}, "ground_state": {"method": "r²SCAN+rVV10", "program": "our DFT code", "energy_above_hull_meV_per_atom": 20, "magnetic_order": "none"}, "notes_on_the_results": {"notes": ["Charges from +3 to −3 were calculated, in a supercell of 48 atoms whose images lie 11.1 Å apart. There, at one mean-value k-point, away from Γ, VASP relaxed 39 defect structures with PBEsol, and then, with r²SCAN+rVV10, the best at each charge that the defect held. A relaxation stops, often at its first step in the second functional, once it is predicted to gain under 4 meV more in the first or 8 meV in the second, and that gain is counted. One that runs out of steps may have up to 50 meV left. The size correction (after Kumagai and Oba) uses a static permittivity of 16.2 to 19.0 by axis, from our DFT code's perturbation theory with r²SCAN. That functional gives this crystal next to no gap, so the permittivity is a rough one, from a coarse k-mesh that avoids the points of high symmetry.", "VASP then ran HSE06 on three of the defect's structures and on the perfect cell, with the atoms held. Those are the states that were stable in r²SCAN or might become so, with any other spin that lay lowest in PBEsol but that neither of the two could hold, and the hybrid hasn't tested any other charge. The valence-band top is the perfect cell's highest level, moved by r²SCAN's step from its k-point to the true top, and the gap of 0.4 eV is HSE06's by our DFT code. Spin–orbit coupling is left out, and may narrow that gap by up to a few tenths of an eV.", "As the Fermi level rises through the gap, the defect's charge goes from +1 to 0. (+1/0) isn't settled: at a charge of 0, a further electron may well be held like the one before it, but this method can't show by how much. It isn't known whether the defect can turn negative.", "Counting from the valence-band top, the study from r²SCAN+rVV10's energies, in the same gap, has (+1/0) not settled.", "At a charge of +1, with four unpaired electrons and 94% of the atoms' spin on one Fe, it has 2 Se at 2.42 Å and 2 Te at 2.61 Å, where Cu had 2 Se at 2.40 Å and 2 Te at 2.56 Å.", "In HSE06 some of the charge is in a band at a charge of +3, so that state is left out.", "These further numbers aren't settled. By HSE06's own states, at +3, +1 and 0, (+1/0) lies 0.40 eV inside the conduction band.", "In r²SCAN+rVV10 the crystal's bands meet or nearly do, so its step to the valence-band top is rough."]}, "run_times": {"this_property": ["Our DFT code, r²SCAN single point (8 atoms, 48 k-points): 11 s on 4 vCPUs (AMD EPYC).", "Our DFT code, r²SCAN single point (8 atoms, 432 k-points): 17 s on 16 vCPUs (AMD EPYC).", "Our DFT code, r²SCAN single point with band energies (8 atoms, 216 k-points, bands at 282 k-points): 35 s on 16 vCPUs (AMD EPYC).", "Our DFT code, r²SCAN single point with band energies, 3 runs (8 atoms): from 13 s (5×5×5 k-mesh, bands at 4 k-points) to 29 s (216 k-points, bands at 15 k-points) on 4 vCPUs (AMD EPYC), summing to 69 s.", "Our DFT code, HSE06 single point with band energies, 2 runs (8 atoms, 75 k-points): 2.3 min (bands at 2 k-points) and 2.4 min (bands at 5 k-points) on 16 vCPUs (AMD EPYC).", "Our DFT code, HSE06 single point (8 atoms, 75 k-points): 1.8 min on 16 vCPUs (AMD EPYC).", "Our DFT code, r²SCAN DFPT permittivity and Born charges with their ground state (8 atoms, 42 k-points): 3.1 min on 16 vCPUs (AMD EPYC).", "Our DFT code, r²SCAN DFPT Γ-point phonons with their ground state (8 atoms, 42 k-points): 14 min on 16 vCPUs (AMD EPYC).", "pydefect, finite-size charge corrections, 46 runs: 1 to 5 s each on 4 vCPUs, summing to 2.1 min.", "Its runs, timed or not, include those on the perfect crystal, and the semilocal search for the defect's structures."]}}